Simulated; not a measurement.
{"formula": "TlIn5S6", "space_group": "P2_1/m", "property": "spin–orbit splittings at the band edges", "method": {"name": "r²SCAN with spin–orbit coupling", "program": "dft", "known_error": "In our tests on 11 semiconductors with no atom heavier than tellurium, r²SCAN's split-off energies were typically 5% under the measured ones (in Carrier and Wei, arXiv:cond-mat/0403409), while its gaps are usually too narrow, and its spin splittings have had only one test against measurement (Sakano et al., arXiv:1205.3005)."}, "notes": ["The bands, and so the gap, were made self-consistent with spin–orbit coupling, with no atom moved.", "The crystal has an inversion, which with time reversal keeps every level twofold, so no band's spins are split.", "Coordinates of k are in the reciprocal axes of the conventional cell.", "The remaining notes are on the crystal's structure and ground state.", "The gap in r²SCAN+rVV10 is typically 20 to 30% too narrow, by our tests."], "structure": {"cell": {"a": 8.796, "b": 3.924, "c": 17.499, "beta": 95.25}, "sites": [["Tl", "2e", 0.1185, 0.25, 0.2168], ["In", "2e", 0.1982, 0.25, 0.007], ["In", "2e", 0.3892, 0.25, 0.888], ["In", "2e", 0.4665, 0.25, 0.3838], ["In", "2e", 0.7305, 0.25, 0.3126], ["In", "2e", 0.8438, 0.25, 0.5447], ["S", "2e", 0.1938, 0.25, 0.7671], ["S", "2e", 0.3373, 0.25, 0.5071], ["S", "2e", 0.4441, 0.25, 0.1333], ["S", "2e", 0.7028, 0.25, 0.6684], ["S", "2e", 0.9074, 0.25, 0.9244], ["S", "2e", 0.966, 0.25, 0.4119]], "relaxed_in": "r²SCAN+rVV10", "starting_structure": "a calculated one from the Materials Project"}, "values": {"r²SCAN_gap_without_the_coupling_eV": 1.27, "r²SCAN_gap_with_the_coupling_eV": 1.25, "valence_top_at": "zone-boundary point k = (0, 0, 0.5)", "conduction_bottom_at": "near k = (0.25, 0, 0.17)", "valence_spin_splitting_meV": 0, "valence_spin_splitting_coefficient_α_eV_Å": 0, "conduction_spin_splitting_meV": 0, "conduction_spin_splitting_coefficient_α_eV_Å": 0}, "ground_state": {"method": "r²SCAN+rVV10", "program": "dft", "energy_above_hull_meV_per_atom": 0, "magnetic_order": "none"}, "notes_on_the_results": {"notes": ["Without the coupling, neither edge is a threefold level that lies clear of the other bands, so no split-off energy is given."]}, "run_times": {"this_property": ["r²SCAN single point, 2 runs (24 atoms): 10 s (16 k-points) and 33 s (80 k-points) on 4 vCPUs.", "r²SCAN single point with band energies, 2 runs (24 atoms, 16 k-points): 23 s (bands at 27 k-points) and 73 s (bands at 67 k-points) on 4 vCPUs (Intel Xeon 6975P-C).", "r²SCAN single point with band energies (24 atoms, 16 k-points, bands at 10 k-points): 9 s on 16 vCPUs (AMD EPYC).", "r²SCAN+SOC single point with band energies (24 atoms, 16 k-points, with a search for the band edges over many further k-points): 32 s on 16 vCPUs (AMD EPYC).", "Together these used 20 vCPU-minutes."]}}